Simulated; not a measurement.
{"formula": "MnCoPt6", "space_group": "P4/mmm", "property": "electric field gradients and quadrupole couplings", "method": {"name": "r²SCAN", "program": "dft", "known_error": "These runs use the DFT code's usual PAW data, as the ground state did."}, "notes": ["The gradients are for atoms at rest. Vzz is the tensor's principal value of largest size. A coupling is the size of eQVzz/h, for the isotope's tabulated quadrupole moment Q (Stone, IAEA, INDC(NDS)-0833, 2021). A site's number counts its element's sites in the structure's order.", "Spin–orbit coupling is left out, which can move the gradients at and beside Pt. In our tests it moved some heavy elements' by next to nothing, and Bi's in Bi₂Se₃ by over half.", "The gradients are those of the magnetic state, whose order, uneven filling of the orbitals or slight distortion can give a site a gradient or an asymmetry that the structure's symmetry forbids. Where it makes a site's atoms differ, the largest is given. An NQR line leaves out the hyperfine field of that order, which would split it.", "The remaining notes are on the crystal's structure and ground state.", "r²SCAN puts the magnetic metals Cr, Fe and Co too low in energy beside many of their compounds, so one that has been made can seem unstable, most of all where that element is among its competing phases.", "r²SCAN can give a metal moments that are too large, or that the real one lacks, and can choose the wrong order."], "caution": "Some of these results are doubtful; see the notes after them.", "structure": {"cell": {"a": 3.893, "c": 7.773}, "sites": [["Mn", "1a", 0, 0, 0], ["Co", "1b", 0, 0, 0.5], ["Pt", "1c", 0.5, 0.5, 0], ["Pt", "1d", 0.5, 0.5, 0.5], ["Pt", "4i", 0, 0.5, 0.2535]], "relaxed_in": "r²SCAN", "starting_structure": "a calculated one from the Alexandria database"}, "values": {"sites": {"Mn": {"Vzz_1e21_V_per_m2": -0.05, "asymmetry": 0.0, "isotope": "55Mn", "quadrupole_coupling_size_MHz": 0.423, "highest_NQR_line_MHz": 0.127}, "Co": {"Vzz_1e21_V_per_m2": -2.61, "asymmetry": 0.0, "isotope": "59Co", "quadrupole_coupling_size_MHz": 26.5, "highest_NQR_line_MHz": 5.69}, "Pt1": {"Vzz_1e21_V_per_m2": -5.9, "asymmetry": 0.0, "Vzz_axis": "along c"}, "Pt2": {"Vzz_1e21_V_per_m2": -5.56, "asymmetry": 0.0, "Vzz_axis": "along c"}, "Pt3": {"Vzz_1e21_V_per_m2": -5.36, "asymmetry": 0.21, "Vzz_axis": "at right angles to c"}}}, "ground_state": {"method": "r²SCAN", "program": "dft", "energy_above_hull_meV_per_atom": 2, "magnetic_order": "antiferromagnetic"}, "notes_on_the_results": {"notes": ["At Pt3, a coarser mesh of k-points changes the gradient by 7%.", "By Löwdin's projections in the DFT code, Pt1's d orbitals hold 9.03 electrons, and dxy + dx²−y² − (dxz + dyz)/2 − dz² is +0.09, with z along the axis of Vzz; Pt2's d orbitals hold 8.99 electrons, and dxy + dx²−y² − (dxz + dyz)/2 − dz² is +0.07, with z along the axis of Vzz; Pt3's d orbitals hold 9.00 electrons, and dxy + dx²−y² − (dxz + dyz)/2 − dz² is +0.08, with z along the axis of Vzz. These counts move charge from anions to cations, so they compare only between sites with like neighbours, and to about 0.03 electron. A positive imbalance makes Vzz more positive, but uneven p orbitals, which aren't counted, often outweigh it.", "The gradient at Pt1, Pt2 and Pt3 is what is left of large parts that cancel.", "At Mn and Co, a coarser mesh of k-points may change the gradient by up to a quarter, or by 0.04 × 10²¹ V/m² where it is small.", "We haven't compared a gradient at Pt1, Pt2 and Pt3 with measurement, so the known error doesn't cover it."]}, "run_times": {"this_property": ["r²SCAN single point with electric field gradients (16 atoms, 768 k-points, spin-polarised): 2.6 min on 16 vCPUs (Intel Xeon).", "r²SCAN single point with electric field gradients on a coarser k-mesh as a check (16 atoms, 392 k-points, spin-polarised): 2.9 min on 4 vCPUs (Intel Xeon).", "r²SCAN single point (16 atoms, 392 k-points, spin-polarised): 1.7 min on 16 vCPUs (AMD EPYC).", "Together these used 81 vCPU-minutes."]}}